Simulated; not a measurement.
{"formula": "LaAu2", "space_group": "P6/mmm", "property": "phonon-limited electrical resistivity", "method": {"name": "Harmonic phonons and their coupling to the electrons by linear response in r²SCAN, without spin–orbit coupling, and then the Boltzmann equation, whose result our own script scales to the converged plasma energy", "program": "dft", "known_error": "In our tests it gave 0.35 to 1.6 times the measured resistivities of 37 compounds, and typically 0.85 times."}, "notes": ["The mesh of phonons stands for a supercell 11 Å wide. The electrons' smearing of 0.4 eV, with which the phonons were calculated, can hide a weak charge-density wave. For the sums over the Fermi surface, the phonons and their coupling were interpolated onto a much denser mesh.", "The resistivity that is given without an axis is the inverse of the conductivity's mean over directions, the mean free path is a mean too, and the plasma energy a root mean square.", "Spin–orbit coupling is left out, which may matter with Au.", "In our tests on 20 superconductors, λ in r²SCAN was typically 1.5 times the value inferred from experiment."], "caution": "Some of these results are doubtful; see the notes after them.", "structure": {"cell": {"a": 4.757, "c": 3.721}, "sites": [["La", "1a", 0, 0, 0], ["Au", "2d", "1/3", "2/3", 0.5]], "relaxed_in": "r²SCAN", "starting_structure": "a calculated one from the Materials Project"}, "values": {"resistivity_300K_microohm_cm": 32, "resistivity_by_axis_300K_microohm_cm": {"a": 29, "c": 40}, "resistivity_rise_300K_percent_per_K": 0.34, "resistivity_77K_microohm_cm": 7.5, "resistivity_of_8nm_wire_along_best_of_three_axes_300K_microohm_cm": 39, "current_weighted_mean_free_path_300K_nm": 4.5, "drude_lifetime_300K_fs": 6.1, "electronic_thermal_conductivity_by_wiedemann_franz_300K_W_per_m_K": 23, "plasma_energy_eV": 5.0, "plasma_energy_by_axis_eV": {"a": 5.3, "c": 4.3}, "root_mean_square_fermi_speed_1e6_m_per_s": 0.58, "states_of_both_spins_at_fermi_level_per_eV_per_atom": 0.7, "electron_phonon_coupling_lambda": 0.65, "transport_electron_phonon_coupling": 0.69, "phonon_energy_below_which_half_of_the_transport_coupling_lies_meV": 5.6, "phonon_energy_below_which_half_of_the_resistivity_at_77K_lies_meV": 5.3}, "ground_state": {"method": "r²SCAN", "program": "dft", "energy_above_hull_meV_per_atom": 0, "magnetic_order": "none"}, "notes_on_the_results": {"notes": ["A separate calculation in PBEsol, with spin–orbit coupling, found an imaginary harmonic phonon, of 2.3i meV. So the crystal may distort, or its softest phonons may depend much on the method or the meshes, and these values may be well off.", "In μΩ cm, the resistivity is 1207 times the transport coupling, λ_tr, over the square of the plasma energy in eV, times 0.99 for how fully 300 K excites the phonons, and times 0.97 for the rest: the current favours the states that scatter least, and the bands change within kT of the Fermi level. The rise with temperature and the value at 77 K are by Ziman's formula, which at 77 K lay 10 to 80% above the full Boltzmann equation in our tests.", "The wire is a square one along a, the best of three directions at right angles, whose walls scatter every electron diffusely. Wires in other directions may differ: in our two tests on cubic metals, they gave up to 7% more in NiAl, and about twice as much in ReO₃.", "The mean free path isn't scaled to the converged plasma energy, and its convergence with the mesh for the Fermi surface wasn't checked. With an eighth of the points on the mesh for the Fermi surface, the resistivity comes out within 1%, and the wire's differs by 1%. The full mesh's density of states is within 3% of the converged one. The phonons' own mesh wasn't refined. The phonons were calculated directly at none of the wavevectors that would double the primitive cell, so an instability there could be missed.", "The remaining notes are on the crystal's structure and ground state.", "The crystal's relaxation began in space group Imma with 6 atoms in the primitive cell, and ended within 0.03 Å of the higher symmetry of space group P6/mmm."]}, "run_times": {"this_property": ["r²SCAN single point (3 atoms, 150 k-points): 3 s on 4 vCPUs (AMD EPYC).", "r²SCAN relaxation (3 atoms, 640 k-points, 5 steps): 6 s on 4 vCPUs (AMD EPYC).", "r²SCAN relaxation (3 atoms, 3,528 k-points, 5 steps): 29 s on 16 vCPUs (Intel Xeon).", "r²SCAN DFPT electron–phonon coupling with its ground state, Boltzmann resistivity and Eliashberg equations (3 atoms, 9×9×9 k-mesh, 3×3×3 q-mesh, 22×22×22 fine k- and q-mesh): 3.1 min on 16 vCPUs (AMD EPYC).", "Together these used 57 vCPU-minutes."]}}